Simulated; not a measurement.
{"formula": "Ni21Si2B6", "space_group": "Fm-3m", "property": "relaxed structure and formation energy", "method": {"name": "r²SCAN", "program": "dft", "known_error": "On magnetic metals in our tests, it missed measured formation enthalpies by 0.08 eV per atom and volumes by 2% on average. Its competing phases and elements may have used any of our builds. Put on one zero, their energies agreed within 0.13 meV per atom in nine of ten, but about one magnetic run in fifty ended in another state."}, "notes": ["A learned potential took the relaxation's first steps, and DFT finished it. No distortion of lower symmetry was looked for, except any that an order of spins or orbitals brings, so the crystal may be unstable against one.", "The hull is built from a list of measured and predicted phases of these elements, in the same method. Most of those were relaxed by a learned potential and then loosely by DFT, which in a few left the potential's cell as it was.", "In our tests the cohesive energies of 22 transition metals missed by 0.4 eV per atom on average, and a compound carries its elements' errors in proportion.", "The states at the Fermi level are averaged over about 0.1 eV.", "A label such as Ni1 counts that element's sites, in the structure's order.", "The formation energy is relative to ferromagnetic fcc Ni, diamond Si and α-rhombohedral B.", "Our list of phases has no other structure of this formula, so none was compared.", "r²SCAN can give a metal moments that are too large, or that the real one lacks, and can choose the wrong order."], "values": {"formation_energy_eV_per_atom": -0.299, "energy_above_hull_meV_per_atom": 12, "cohesive_energy_eV_per_atom": 5.27, "band_gap_eV": 0.0, "states_at_fermi_level_per_eV_per_atom": 0.54, "unenhanced_sommerfeld_coefficient_mJ_per_K2_per_mol_of_atoms": 1.27, "density_g_per_cm3": 8.19, "volume_Å3_per_atom": 9.47, "magnetic_order": "ferromagnetic", "kind_of_order_is_decided_in_this_method": true, "net_moment_μB_per_formula_unit": 1.29, "dimensions_of_bonding": 3, "is_polar": false, "nearest_neighbours_Å": {"Ni–B": 2.05, "Ni–Si": 2.31, "Ni–Ni": 2.37}, "neighbours": {"Ni1": "12 Ni at 2.46 Å", "Ni2": "3 B at 2.07 Å, 1 Si at 2.31 Å and 9 Ni (3 at 2.49 and 6 at 2.55 Å)", "Ni3": "2 B at 2.05 Å (154° apart), 10 Ni (1 at 2.37, 5 at 2.46 and 4 at 2.55 Å) and 2 Si at 2.84 Å", "Si": "16 Ni (4 at 2.31 and 12 at 2.84 Å)", "B": "8 Ni (4 at 2.05 and 4 at 2.07 Å) [BNi₈ square antiprism]"}, "lowest_mixture_of_other_formulas": [{"formula": "Ni3B", "space_group": "Pnma", "share_of_atoms": 0.69, "formation_energy_eV_per_atom": -0.241, "structure_is_from": "the Materials Project"}, {"formula": "Ni6Si2B", "space_group": "P-62m", "share_of_atoms": 0.31, "formation_energy_eV_per_atom": -0.465, "structure_is_from": "the Materials Project"}], "energy_above_that_mixture_meV_per_atom": 12}, "structure": {"cell": {"a": 10.318}, "sites": [["Ni", "4a", 0, 0, 0], ["Ni", "32f", 0.3792, 0.3792, 0.3792], ["Ni", "48h", 0, 0.1688, 0.1688], ["Si", "8c", 0.25, 0.25, 0.25], ["B", "24e", 0.2737, 0, 0]], "relaxed_in": "r²SCAN", "before_relaxation": {"source": "a calculated one from the Alexandria database", "space_group": "Fm-3m", "cell": {"a": 10.428}, "sites": [["Ni", "4a", 0, 0, 0], ["Ni", "32f", 0.3794, 0.3794, 0.3794], ["Ni", "48h", 0, 0.1687, 0.1687], ["Si", "8c", 0.25, 0.25, 0.25], ["B", "24e", 0.2731, 0, 0]]}}, "run_times": {"relaxation_and_ground_state": ["The learned potential PET-OMat, first guess at the structure, which DFT may not use (29 atoms): 7 s on 4 vCPUs (AMD EPYC).", "r²SCAN single point, 4 runs (29 atoms): from 18 s (5×5×5 k-mesh, light settings) to 48 s (4×4×4 k-mesh, spin-polarised) on 4 vCPUs (Intel Xeon), summing to 2.2 min.", "r²SCAN single point, 7 runs (spin-polarised): from 12 s (29 atoms, 7×7×7 k-mesh) to 13 min (116 atoms, 128 k-points) on 16 vCPUs, summing to 21 min.", "r²SCAN relaxation (29 atoms, 5×5×5 k-mesh, spin-polarised, 6 steps): 10 s on 16 vCPUs (AMD EPYC).", "r²SCAN single point with band energies (29 atoms, 8×8×8 k-mesh, bands at 47 k-points, spin-polarised): 52 s on 16 vCPUs (Intel Xeon).", "Together these used 6.0 vCPU-hours."]}}